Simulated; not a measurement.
{"film": "amorphous In–Ga oxide (In:Ga = 1:5)", "defect": "one H in an oxygen vacancy", "method": "Plane-wave PAW DFT in VASP 6.6.1, with the potentials In_d, Ga_d_GW, Zn, O and H, at 450 eV, in a periodic amorphous cell of about 72 metal atoms, made self-consistent at the one k-point (¼, ¼, ¼). Each run begins with a rough one in PBEsol, which in a charged cell gives a BRMIX warning, as it starts from neutral atoms. Every run is a single point at a structure that r²SCAN relaxed in our DFT code, in a cell that a learned potential had quenched. A defect's structure is a minimum from a search about one site. It needn't be the lowest there, nor its charge the stable one. The cell has one defect for about 100 O, and a uniform background cancels any charge. Its O are matched to the perfect film's by the least movement, which also names any vacant site, and a distance from the defect is from the nearest of that site and its H. r²SCAN and LAK are meta-GGAs, and HSE06 is a screened hybrid. A shift is a core electron's binding energy, as XPS sees it, less its element's mean in the perfect cell. An initial-state shift has no hole, and is that of the depth of r²SCAN's 1s level, for the metals too. A shift with the hole comes from the cost in total energy of taking an electron from one atom's O 1s, In 3d, Ga 2p or Zn 2p shell and out of the cell, while the valence electrons relax, without spin, and the atoms and the other core electrons are held. That cost less the 1s level's depth is set against its mean over eight O, or two atoms of that metal, drawn at random from the perfect cell, and the difference is added to the initial-state shift. A defect's cell is aligned with the perfect one on the levels of the half of the atoms that lie furthest from the defect. The atoms described are any hydroxyl's O, the nearest metal to any H on metal and, where electrons are trapped, the nearby metal or pair of metals whose spheres gain most s electrons in r²SCAN. Beside an H, those must also match the metals that hold the electrons in our DFT code. If that leaves no O or no metal, the most changed one is added, which is that within 4 Å whose 1s level the defect moves most, up or down. In, Ga and Zn count as bonded to O within 2.65, 2.35 and 2.5 Å, and to H within 2.45, 2.2 and 2.25, and H to O within 1.3.", "film's_making": "The film is modelled by 8 cubic, periodic and stoichiometric cells of 180 atoms, with no surface and no hydrogen of their own. A learned potential cooled each from a melt, at 10 K/ps from 1,900 to 700 K, at no pressure. r²SCAN relaxed the cells to zero pressure, though a cube keeps a shear stress of about 1 GPa, and aged them: it put a vacancy (neutral, and +2) or a proton at each O, or a hydride beside each metal atom, relaxed, undid that and relaxed again, and kept any form that was over 0.04 eV lower with no O–O or metal–metal bond. A wider search can still find lower ones. A sputtered or ALD film isn't made so, and its structure may differ.", "known_errors": "An initial-state shift can have the wrong sign beside a defect: in our first 450 or so defects, r²SCAN's hole added 0.4 to 1.0 eV at a hydroxyl, and took 0.3 to 1.0 eV from a metal with trapped electrons, 0.2 ± 0.1 from a hydride's metal and 0.1 ± 0.2 from an O beside a vacancy. Beside a charged defect that was alone, with no free carriers, the shifts would be roughly 0.2 eV higher for each positive charge and lower for each negative one, which can be 100% of them, and that isn't added. The few drawn atoms leave the zero of the shifts with a hole unsure by about 0.04 eV, or 8% of a shift of 0.5 eV. In five defects' cells, a cutoff of 600 eV or four k-points moved r²SCAN's shifts by at most 0.01 eV, or 2% of their mean size. Between gases, such shifts were within about 5% of those of PySCF with all electrons, though each metal had only two or three gases. No larger cell was tried, and no second code has repeated a film.", "lab_check": "Against hydroxyls' measured O 1s shifts in eight crystalline hydroxides and oxyhydroxides, r²SCAN's were 14% (0.16 eV) off on average, mostly too small, which passes our bar of 25%. LAK's and HSE06's were 12% off. In amorphous InGaZnO₄, ZnGa₂O₄ and ZnAl₂O₄, seven separations of O 1s from a metal's line, less the same in that metal's own oxide, were 92% (0.23 eV) off in r²SCAN, which misses that bar, though the sources themselves scatter by 0.1 to 0.3 eV. The shifts of metal–metal bonds in GaSe and InSe had the right sign and were 33% too small, but are too few for a test. No shift at a vacancy or a hydride was checked.", "series": "XPS shifts: single H atoms in oxygen vacancies in amorphous In–Ga oxide (In:Ga = 1:5)", "cell": {"name": "cell 1, site 151", "atoms_with_no_defect": "In12 Ga60 O108", "side_Å": 12.97, "film's_density_g/cm³": 5.5}, "charge": "−1", "hydrogen_is": "H on metal", "metals_about_the_vacant_site_in_the_perfect_film": "Ga3", "atoms_within_4_Å_of_the_defect_or_described_below,_by_their_numbers_in_this_cell,_xyz_in_Å": "the vacant site: 0.70 -2.82 1.40; H 179: 0.00 0.00 0.00; Ga 58: -1.36 -0.53 -0.70; Ga 57: 2.19 -2.77 2.02; In 3: 1.14 -3.06 -0.34; O 168: 0.79 -1.08 2.09; Ga 55: 1.26 0.58 1.28; Ga 71: -0.94 -1.71 2.05; O 85: -0.95 -3.24 3.14; O 76: -2.50 0.76 0.29; O 165: 2.49 0.88 -0.07; O 154: -0.55 -1.86 -1.83; O 170: -0.06 2.57 -0.77; O 118: -1.36 0.73 -2.22; O 176: -0.04 1.61 2.22; O 95: 2.15 -4.29 3.22; O 115: 3.41 -2.77 0.62; O 79: -1.87 -2.08 0.46; Ga 56: -1.78 2.40 -0.24; Ga 42: -1.27 -4.93 2.40; Ga 51: 0.13 1.91 -2.43; O 156: 2.84 -1.99 3.57; O 152: 0.19 -5.89 1.98; O 141: 0.84 -5.17 -0.87; O 157: 1.32 0.59 -2.98; O 92: 2.10 -1.86 -1.86; Ga 49: 0.76 -1.21 -3.10; O 97: -1.78 -5.16 0.60; In 11: 3.17 0.19 -1.91; O 98: -2.03 -0.57 3.08; Ga 31: 1.51 -5.99 3.24; Ga 33: -2.58 -3.70 -0.27; Ga 53: -0.73 -3.16 4.98; Ga 46: -1.20 1.07 3.57; Ga 65: -0.18 -6.44 0.05; O 122: 3.19 0.66 2.32; Ga 59: 2.64 -3.33 4.86", "about_this_form": ["A wider search in r²SCAN has since found a lower form at this site and charge.", "Its H is bonded as at charge +1, and metals nearby trap the two further electrons. Except in Ga-rich films with no In, such forms nearly always lie over their site's form at +1 in HSE06, even with the Fermi level at the conduction edge."], "atoms": [{"line": "O 1s of atom 170", "is": "the most changed O within 4 Å", "neighbours_(and_how_many_O_each_metal_has)": "Ga at 1.80 Å (4 O), Ga at 1.80 Å (4 O)", "from_the_defect_Å": 2.68, "in_the_perfect_film": "Ga at 1.87 Å (4 O), Ga at 1.88 Å (4 O), Ga at 1.97 Å (5 O)", "moved_from_there_Å": 0.36, "initial-state_shift_in_r²SCAN_eV": -0.86, "of_which_the_change_from_the_perfect_film_eV": -1.37, "shift_with_the_hole_eV": {"r²SCAN": -0.89, "LAK": -0.88, "HSE06": -0.92}}, {"line": "Ga 2p of atom 58", "is": "the nearest metal to an H on metal", "neighbours": "O at 1.93, 1.97, 1.98 and 2.00 Å; H at 1.62 Å; nearest metal Ga at 2.99 Å", "from_the_defect_Å": 1.62, "in_the_perfect_film": "O at 1.90, 1.95, 1.98, 1.98 and 1.98 Å; nearest metal Ga at 2.79 Å", "moved_from_there_Å": 0.13, "initial-state_shift_in_r²SCAN_eV": 0.37, "of_which_the_change_from_the_perfect_film_eV": 0.03, "shift_with_the_hole_eV": {"r²SCAN": 0.11, "LAK": 0.16, "HSE06": 0.13}}, {"line": "In 3d of atom 3", "is": "a metal with a share of the trapped electrons", "neighbours": "O at 2.16, 2.19, 2.48 and 2.56 Å; nearest metal Ga at 2.61 Å", "from_the_defect_Å": 1.82, "in_the_perfect_film": "O at 2.05, 2.05, 2.12, 2.29 and 2.32 Å; nearest metal Ga at 2.93 Å", "moved_from_there_Å": 0.25, "s_electrons_gained_in_r²SCAN": 0.25, "initial-state_shift_in_r²SCAN_eV": 0.03, "of_which_the_change_from_the_perfect_film_eV": -0.29, "shift_with_the_hole_eV": {"r²SCAN": -0.62, "LAK": -0.59, "HSE06": -0.66}}], "other_atoms_within_4_Å": {"columns": "the atom (and its neighbours), its distance from the defect in Å, its initial-state shift in r²SCAN, and the change in that from the perfect film, in eV", "rows": ["Ga 57 (4 O) 1.62 -0.08 0.02", "O 168 (Ga3) 1.87 -0.02 0.20", "Ga 55 (4 O and 1 H, was 5 O) 1.89 0.47 0.37", "Ga 71 (4 O, was 5 O) 2.08 0.64 0.16", "O 85 (Ga3) 2.43 1.20 0.45", "O 76 (Ga3) 2.63 0.10 0.06", "O 165 (InGa2) 2.64 -0.41 0.17", "O 154 (InGa3) 2.67 -0.07 -0.26", "O 118 (Ga3) 2.70 0.07 -0.30", "O 176 (Ga3) 2.75 0.11 0.27", "O 95 (Ga3) 2.75 -0.21 -0.32", "O 115 (InGa2) 2.83 -0.92 -0.85", "O 79 (Ga3) 2.84 0.67 0.42", "Ga 56 (4 O) 3.00 -0.34 -0.47", "Ga 42 (4 O) 3.05 0.30 0.10", "Ga 51 (4 O) 3.10 0.00 -0.58", "O 156 (Ga3) 3.16 -0.31 -0.45", "O 152 (Ga3) 3.17 -0.02 -0.08", "O 141 (InGa2) 3.27 -0.22 -0.39", "O 157 (InGa2) 3.31 0.21 -0.14", "O 92 (In2Ga2) 3.37 -0.24 -0.32", "Ga 49 (5 O) 3.41 0.17 -0.18", "O 97 (Ga4, was Ga3) 3.50 0.35 0.01", "In 11 (6 O) 3.70 -0.47 0.11", "O 98 (Ga3) 3.73 0.82 0.17", "Ga 31 (4 O) 3.75 -0.30 -0.10", "Ga 33 (4 O) 3.78 0.23 0.23", "Ga 53 (4 O) 3.86 0.35 0.10", "Ga 46 (4 O) 3.92 0.05 0.10", "Ga 65 (5 O) 3.97 0.08 -0.18", "O 122 (Ga4, was Ga3) 4.00 0.41 0.51", "Ga 59 (5 O) 4.00 -0.22 -0.27"]}, "initial-state_shifts_in_r²SCAN_of_the_cell's_107_O": {"mean_change_from_the_perfect_film_of_the_19_within_4_Å_eV": -0.12, "greatest_eV": {"here": 1.2, "at_the_same_sites_in_the_perfect_film": 0.76}, "number_over_+0.8_eV": {"here": 2, "at_the_same_sites_in_the_perfect_film": 0}}, "rough_addition_to_the_shifts_beside_the_defect_if_it_were_alone,_with_no_background_or_free_carriers,_as_a_point_charge_in_the_film's_calculated_static_permittivity_eV": -0.22, "mean_seconds_for_one_hole_on_16_vCPUs,_with_the_last_two_starting_from_r²SCAN's_orbitals": {"the start in PBEsol": 232, "r²SCAN": 324, "LAK": 389, "HSE06": 2577}, "run_times": ["r²SCAN ground state, with core levels and field gradients, in VASP, 2 runs (180 atoms): 590 to 781 s each on 16 vCPUs (AMD EPYC, Intel Xeon).", "single points with a core hole in r²SCAN, then LAK, then HSE06, in VASP, 3 runs (180 atoms): 3,027 to 4,269 s each on 16 vCPUs (AMD EPYC, Intel Xeon).", "LAK ground state, with core levels and field gradients, in VASP (180 atoms): 885 s on 16 vCPUs (Intel Xeon).", "HSE06 ground state, with core levels and field gradients, in VASP (180 atoms): 4,621 s on 16 vCPUs (AMD EPYC)."]}